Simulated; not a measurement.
{"formula": "SrLa2Mg9", "space_group": "R-3m", "property": "orbital make-up of the electronic states", "method": {"name": "r²SCAN, with Löwdin's projections of the states", "program": "our DFT code", "known_error": "In our tests on 61 crystals, our DFT code and VASP agreed within 0.05 eV on a centre and 1 point on a share nine times in ten, but another choice of orbitals often changes a share by 10 to 60% of itself, and typically moves a centre by 0.1 eV, or by 0.3 for an early metal's d and 0.7 for a metal's p."}, "notes": ["Our DFT code projects the states on free atoms' orbitals, made orthogonal by Löwdin's method, and our own script averages over energy, so counts and shares are approximate.", "A shell's centre is the mean energy of the middle 80% of its filled states, over all its element's atoms, and its marks are the means around their 10% and 90% points. Its count includes its share of the bonds, so a formally empty shell has one too.", "Energies are from the Fermi level, and states are counted down to −12 eV, or −17 for La 5d. A shell may have gaps between its marks, so its centre is a mean and needn't be a level. Weight in a distant band can pull a mark far out, and the centre too.", "Densities of states are of both spins, and are converged to about 5%, except beside narrow peaks and in dips. Those at the Fermi level are averaged over about 0.1 eV, so beside a steep edge they take in its tail.", "The empty d shell of Sr is projected on for the shares, and not for the counts.", "The d shells of Sr and La are wide enough to take in part of the neighbours' states, so their weight in the filled states and at the Fermi level can be too high.", "The f shell of La is empty in the free atom, so its count is mixed in from other states, and its weight in the filled states and at the Fermi level depends much on the projection."], "caution": "Some of these results are doubtful; see the notes after them.", "values": {"filled_shells": {"La 5d": {"electrons_per_atom": 2.8, "centre_eV": -1.07, "lower_mark_eV": -3.0, "upper_mark_eV": -0.2}, "La 4f": {"electrons_per_atom": 0.1, "centre_eV": -0.61, "lower_mark_eV": -2.0, "upper_mark_eV": -0.1}}, "states_at_the_fermi_level_per_eV_per_atom": 0.79, "mean_states_per_eV_per_atom_in_ranges_from_the_fermi_level": {"−1.5 to 0 eV": 0.61, "−0.3 to 0 eV": 0.82, "0 to 0.3 eV": 0.8, "0 to 1.5 eV": 0.7}, "shares_at_the_fermi_level_percent": {"La 5d": 41, "Sr 4d": 11, "La 4f": 3, "the rest": 44}, "states_at_the_fermi_level_per_eV_per_atom_of_its_element": {"Sr 4d": 1.08, "La 5d": 1.96, "La 4f": 0.15}}, "structure": {"cell": {"a": 6.212, "c": 30.381}, "sites": [["Sr", "3a", 0, 0, 0], ["La", "6c", 0, 0, 0.1469], ["Mg", "3b", 0, 0, 0.5], ["Mg", "6c", 0, 0, 0.3342], ["Mg", "18h", 0.1655, 0.8345, 0.2498]], "relaxed_in": "r²SCAN", "starting_structure": "a calculated one from the Alexandria database"}, "ground_state": {"method": "r²SCAN", "program": "our DFT code", "energy_above_hull_meV_per_atom": 35, "magnetic_order": "none"}, "notes_on_the_results": {"notes": ["Within 1.5 eV of the Fermi level the density of states, per eV and atom and averaged over about 0.1 eV, is highest (1.33) at the upper end of that range. Within 1.5 eV of the Fermi level it is lowest (0.25) at +1.00 eV.", "The rest of the states lies in shells that aren't named, such as most elements' outer s, or in no orbital, as between the atoms. At the Fermi level it is so large that the named shells are a poor description. Most metals' empty p shells aren't projected on, so their neighbours' counts and shares take in part of that weight."]}, "run_times": {"this_property": ["Our DFT code, r²SCAN single point with density of states, 2 runs (12 atoms, 7×7×7 k-mesh, 13×13×13 k-mesh for the density of states): 35 s each on 16 vCPUs (AMD EPYC).", "Of these, the runs added for the analysis of the shells (methods run: r²SCAN) used 9.3 vCPU-minutes.", "Of these, the runs added for the analysis of the Fermi level (methods run: r²SCAN) used 9.3 vCPU-minutes.", "A calculation may also rest on runs that weren't added for it."]}}